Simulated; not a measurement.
{"formula": "AuAlTe2", "space_group": "P4_2/m", "property": "point defect", "of": {"defect": "Au vacancy"}, "method": {"name": "HSE06 supercell at one k-point, with the atoms held where r²SCAN+rVV10 left them after a search in PBEsol, and corrected for its size", "program": "VASP 6.6.1, with our DFT code for the band gap and the permittivities, and pydefect 0.10.1 for the correction"}, "notes": ["Charges from +1 to −1 were calculated, in a supercell of 48 atoms whose images lie 11.1 Å apart. There, at one mean-value k-point, away from Γ, VASP relaxed eight defect structures with PBEsol, and then, with r²SCAN+rVV10, the best at each charge that the defect held. A relaxation stops, often at its first step in the second functional, once it is predicted to gain under 4 meV more in the first or 8 meV in the second, and that gain is counted. One that runs out of steps may have up to 50 meV left. The size correction (after Kumagai and Oba) uses a static permittivity of 7.0 to 8.6 by axis.", "Only the nearest neighbours are listed, so longer bonds may be left out.", "The remaining notes are on the crystal's structure and ground state.", "The gap in r²SCAN+rVV10 is typically 20 to 30% too narrow, by our tests."], "caution": "Some of these results are doubtful; see the notes after them.", "values": {"host_band_gap_eV": 2.42, "stable_charges": [1, 0, -1], "transition_levels": [{"charges": "+1/0", "above_valence_band_eV": 0.84, "below_conduction_band_eV": 1.58}, {"charges": "0/-1", "above_valence_band_eV": 0.94, "below_conduction_band_eV": 1.48}]}, "structure": {"cell": {"a": 6.32, "c": 6.654}, "sites": [["Au", "2c", 0, 0.5, 0], ["Al", "2e", 0, 0, 0.25], ["Te", "4j", 0.2675, 0.19, 0]], "relaxed_in": "r²SCAN+rVV10", "starting_structure": "a calculated one from the Alexandria database"}, "ground_state": {"method": "r²SCAN+rVV10", "program": "our DFT code", "energy_above_hull_meV_per_atom": 64, "magnetic_order": "none"}, "notes_on_the_results": {"notes": ["VASP then ran HSE06 on three of the defect's structures and on the perfect cell, with the atoms held. Those are the states that were stable in r²SCAN or might become so, and the hybrid hasn't tested any other charge. The valence-band top is the perfect cell's highest level, moved by r²SCAN's step from its k-point to the true top, and the gap of 2.4 eV is HSE06's by our DFT code. These values leave out spin–orbit coupling, which narrows the ground state's gap by 0.07 eV.", "As the Fermi level rises through the gap, the defect's charge goes from +1 to 0, then −1. (+1/0) lies 0.84 eV above the valence-band top and 1.58 eV below the conduction-band bottom. (0/−1) lies 0.94 eV above the valence-band top and 1.48 eV below the conduction-band bottom.", "Counting from the valence-band top, the study from r²SCAN+rVV10's energies, in the same gap, has (+1/0) at 0.68 eV; (0/−1) at 0.93 eV.", "At a charge of −1, its 2 nearest Te (at first 2.59 Å away) move about 0.25 Å inwards. At a charge of 0, with one unpaired electron and 87% of the atoms' spin on two Te, its 2 nearest Te (at first 2.59 Å away) move about 0.85 Å inwards. At a charge of +1, one Te atom nearby moves 1.2 Å towards the site, and then has 2 Al at 2.76 Å and 1 Te at 2.83 Å, while one other Te atom moves 1.2 Å towards the site.", "The charge 0 is stable by only 0.05 eV, which is within this method's error, so it may not be stable at all. HSE06 often makes so wide a gap too narrow, by a few tenths of an eV or, in the widest, by over 2 eV, so levels may lie further from one edge or both than is given, and one just inside the true gap may be missed.", "The remaining notes are on the crystal's structure and ground state.", "Another structure of this formula, one from OQMD in space group Ibam, lies 56 meV per atom below the crystal."], "on_the_method": {"known_error": "This sort of defect wasn't checked systematically, but donors' levels deeper than 0.1 eV were 0.3 eV from measured ones on average, and anion vacancies' 0.5 eV."}}, "run_times": {"this_property": ["Our DFT code, r²SCAN single point, 2 runs (8 atoms): 6 s (36 k-points) and 13 s (144 k-points) on 4 vCPUs (AMD EPYC).", "Our DFT code, r²SCAN single point with band energies, 5 runs (8 atoms): from 7 s (36 k-points, bands at 15 k-points) to 17 s (5×5×5 k-mesh, bands at 4 k-points) on 4 vCPUs, summing to 57 s.", "Our DFT code, HSE06 single point with band energies (8 atoms, 32 k-points, bands at 1 k-point): 31 s on 16 vCPUs (AMD EPYC).", "Our DFT code, r²SCAN DFPT Γ-point phonons, permittivity and Born charges with their ground state (8 atoms, 54 k-points, further k-points of its own for the field's response): 28 s on 16 vCPUs (AMD EPYC).", "pydefect, finite-size charge corrections, 9 runs: 2 to 3 s each on 4 vCPUs (AMD EPYC), summing to 21 s.", "Its runs, timed or not, include those on the perfect crystal, and the semilocal search for the defect's structures."]}}